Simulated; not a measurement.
{"formula": "MgRh2RuO6", "space_group": "R3", "property": "orbital make-up of the electronic states", "method": {"name": "r²SCAN, with Löwdin's projections of the states", "program": "our DFT code", "known_error": "In our tests on 61 crystals, our DFT code and VASP agreed within 0.05 eV on a centre and 1 point on a share nine times in ten, but another choice of orbitals often changes a share by 10 to 60% of itself, and typically moves a centre by 0.1 eV, or by 0.3 for an early metal's d and 0.7 for a metal's p."}, "notes": ["Our DFT code projects the states on free atoms' orbitals, made orthogonal by Löwdin's method, and our own script averages over energy, so counts and shares are approximate.", "A shell's centre is the mean energy of the middle 80% of its filled states, over all its element's atoms, and its marks are the means around their 10% and 90% points. Its count includes its share of the bonds, so a formally empty shell has one too.", "What a shell has below the lowest energy that is counted, as in the 2s bands of N, O and F, is left out, so its count can be short.", "Energies are from the valence-band top, and states are counted down to −12 eV. A shell may have gaps between its marks, so its centre is a mean and needn't be a level. Weight in a distant band can pull a mark far out, and the centre too.", "The shares of the highest filled and the lowest empty state are means over any states that are degenerate with them. Those within 0.3 eV can differ, since a flatter band nearby can outweigh that state.", "The rest of the states lies in shells that aren't named, such as most elements' outer s, or in no orbital, as between the atoms. Most metals' empty p shells aren't projected on, so their neighbours' counts and shares take in part of that weight.", "The remaining notes are on the crystal's structure and ground state.", "r²SCAN can choose the wrong magnetic order, or give one to a crystal that really has none."], "caution": "The crystal's structure or ground state is in some doubt; see the notes after the results.", "structure": {"cell": {"a": 5.099, "c": 13.978}, "sites": [["Mg", "3a", 0, 0, 0], ["Rh", "3a", 0, 0, 0.1978], ["Rh", "3a", 0, 0, 0.7021], ["Ru", "3a", 0, 0, 0.5087], ["O", "9b", 0.0007, 0.698, 0.6024], ["O", "9b", 0.0069, 0.3148, 0.1047]], "relaxed_in": "r²SCAN", "starting_structure": "a calculated one from the Alexandria database"}, "values": {"filled_shells": {"Rh 4d": {"electrons_per_atom": 7.3, "centre_eV": -2.87, "lower_mark_eV": -6.9, "upper_mark_eV": -0.7}, "Ru 4d": {"electrons_per_atom": 5.9, "centre_eV": -3.68, "lower_mark_eV": -7.3, "upper_mark_eV": -0.4}, "O 2p": {"electrons_per_atom": 5.0, "centre_eV": -4.91, "lower_mark_eV": -7.2, "upper_mark_eV": -1.9}}, "shares_within_0.3_eV_of_the_valence_band_top_percent": {"Ru 4d": 53, "O 2p": 25, "Rh 4d": 19, "the rest": 3}, "shares_within_0.3_eV_of_the_conduction_band_bottom_percent": {"Ru 4d": 58, "O 2p": 20, "Rh 4d": 18, "the rest": 3}, "shares_of_the_highest_filled_state_percent": {"Ru 4d": 61, "O 2p": 30, "Rh 4d": 8, "the rest": 2}, "shares_of_the_lowest_empty_state_percent": {"Ru 4d": 55, "O 2p": 22, "Rh 4d": 20, "the rest": 3}, "other_spins_edge_below_the_valence_band_top_eV": 0.28, "other_spins_edge_above_the_conduction_band_bottom_eV": 0.97, "top_and_bottom_have_opposite_spins": false}, "ground_state": {"method": "r²SCAN", "program": "our DFT code", "energy_above_hull_meV_per_atom": 40, "magnetic_order": "ferromagnetic"}, "notes_on_the_results": {"notes": ["The remaining notes are on the crystal's structure and ground state.", "A distortion to a lower symmetry strains the crystal by up to 1.1% and shifts atoms by up to 0.04 Å, which is averaged out in the structure that is given.", "Without a U, the gap in r²SCAN of a compound with moments on an open d shell can be several times too narrow.", "The ground state leaves out spin–orbit coupling, which is strong on Ru, and can change or remove the moments, and with them the order and any gap."]}, "run_times": {"this_property": ["Our DFT code, r²SCAN single point with density of states (10 atoms, 7×7×7 k-mesh, 2,028-point k-mesh for the density of states, spin-polarised): 2.3 min on 16 vCPUs (AMD EPYC)."]}}